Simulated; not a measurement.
{"formula": "La10Bi3Te3", "space_group": "P-62m", "property": "plasma frequency and Fermi velocity", "method": {"name": "r²SCAN+rVV10", "program": "The DFT code and BoltzTraP2 26.3.1", "known_error": "In our tests on 28 metals, its plasma frequencies missed the measured ones by 13% in the median and were mostly too high, most of all in the magnets Fe and FeSn, at 1.7 and 2.6 times the measured."}, "notes": ["BoltzTraP2 interpolated the bands from 1575 irreducible k-points. The sums over the Fermi surface are at 300 K, without spin–orbit coupling. The plasma frequency is Drude's, unscreened. All electrons are taken to have one mean free path λ, which isn't calculated. Correlations that make electrons heavier are left out."], "values": {"plasma_frequency_eV": 2.62, "rms_fermi_velocity_1e5_m_per_s": 3.66, "resistivity_times_mean_free_path_1e-16_ohm_m2": 29.1, "lowest_plasma_frequency_eV": 2.07, "highest_plasma_frequency_eV": 3.47, "resistivity_times_mean_free_path_along_best_axis_1e-16_ohm_m2": 18.5, "resistivity_times_mean_free_path_along_worst_axis_1e-16_ohm_m2": 40.8}, "structure": {"cell": {"a": 9.613, "c": 6.589}, "sites": [["La", "3f", 0.257, 0, 0], ["La", "3g", 0.743, 0, 0.5], ["La", "4h", "1/3", "2/3", 0.2516], ["Bi", "3f", 0.6159, 0, 0], ["Te", "3g", 0.3815, 0, 0.5]], "relaxed_in": "r²SCAN+rVV10", "starting_structure": "a calculated one from the Alexandria database"}, "ground_state": {"method": "r²SCAN+rVV10", "program": "dft", "energy_above_hull_meV_per_atom": 35, "magnetic_order": "none"}, "notes_on_the_results": {"notes": ["The plasma frequency is 2.07 eV in the ab plane and 3.47 along c, with a root mean square of 2.62. On their own k-mesh, these sums have 0.65 states per eV and atom at the Fermi level.", "The resistivity times λ is 40.8 × 10⁻¹⁶ Ω m² in the ab plane and 18.5 along c, with a harmonic mean of 29.1."]}, "run_times": {"this_property": ["r²SCAN+rVV10 single point with band energies, 12 runs (16 atoms, 96 k-points): from 20 s (bands at 20 k-points) to 2.8 min (bands at 787 k-points) on 16 vCPUs (AMD EPYC), summing to 21 min.", "BoltzTraP2, band interpolation and Boltzmann transport, 6 runs (16 atoms): from 3 s (11 bands, 20 irreducible k-points) to 25 s (12 bands, 1,575 irreducible k-points) on 4 vCPUs (AMD EPYC), summing to 52 s.", "Together these used 5.7 vCPU-hours."]}}